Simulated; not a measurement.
{"formula": "CaNi", "space_group": "Cmcm", "property": "electric field gradients and quadrupole couplings", "method": {"name": "r²SCAN", "program": "our DFT code", "known_error": "In our tests on 74 crystals, 83 quadrupole couplings of various elements lay typically 10% from the measured ones, and within 25% four times in five, though small ones can be far off."}, "notes": ["The gradients are for atoms at rest. Vzz is the tensor's principal value of largest size. A coupling is the size of eQVzz/h, for the isotope's tabulated quadrupole moment Q (Stone, IAEA, INDC(NDS)-0833, 2021).", "The gradient at Ni is less sure than the known error says. In our repeats of gradients over 0.3 × 10²¹ V/m² that passed our other checks, our DFT code's and VASP's sizes differed by over a quarter at 17 of 48 sites of Ni and 12 of 44 of Ir, against 4% of all others."], "caution": "Some of these results are doubtful; see the notes after them.", "structure": {"cell": {"a": 4.244, "b": 10.158, "c": 4.053}, "sites": [["Ca", "4c", 0, 0.1436, 0.25], ["Ni", "4c", 0, 0.4542, 0.25]], "relaxed_in": "r²SCAN", "starting_structure": "a calculated one from the Open Quantum Materials Database"}, "values": {"sites": {"Ca": {"Vzz_1e21_V_per_m2": -1.77, "asymmetry": 0.76, "Vzz_axis": "along a", "isotope": "43Ca", "quadrupole_coupling_size_MHz": 1.74, "highest_NQR_line_MHz": 0.35}, "Ni": {"Vzz_1e21_V_per_m2": 2.79, "asymmetry": 0.04, "isotope": "61Ni", "quadrupole_coupling_size_MHz": 10.9, "highest_NQR_line_MHz": 5.46}}}, "ground_state": {"method": "r²SCAN", "program": "our DFT code", "energy_above_hull_meV_per_atom": 47, "magnetic_order": "none"}, "notes_on_the_results": {"notes": ["At Ni, a coarser mesh of k-points may change the gradient by up to a quarter, or by 0.04 × 10²¹ V/m² where it is small.", "The remaining notes are on the crystal's structure and ground state.", "The crystal lies 47 meV per atom above another structure of this formula, one from Alexandria in space group R-3m."]}, "run_times": {"this_property": ["Our DFT code, r²SCAN single point with electric field gradients, 2 runs (4 atoms): 24 s (4,680 k-points) and 50 s (11,616 k-points) on 16 vCPUs (Intel Xeon)."]}}